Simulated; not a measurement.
{"formula": "Ba3GaO", "space_group": "Pnma", "property": "electric field gradients and quadrupole couplings", "method": {"name": "r²SCAN+rVV10", "program": "dft", "known_error": "In our tests on 74 crystals, 83 quadrupole couplings of various elements lay typically 10% from the measured ones, and within 25% four times in five, though small ones can be far off."}, "notes": ["The gradients are for atoms at rest. Vzz is the tensor's principal value of largest size. A coupling is the size of eQVzz/h, for the isotope's tabulated quadrupole moment Q (Stone, IAEA, INDC(NDS)-0833, 2021). A site's number counts its element's sites in the structure's order."], "caution": "Some of these results are doubtful; see the notes after them.", "values": {"sites": {"Ba1": {"Vzz_1e21_V_per_m2": -14.8, "asymmetry": 0.14, "isotope": "137Ba", "quadrupole_coupling_size_MHz": 84.4, "highest_NQR_line_MHz": 42.3}, "Ba2": {"Vzz_1e21_V_per_m2": -15.6, "asymmetry": 0.12, "isotope": "137Ba", "quadrupole_coupling_size_MHz": 89.0, "highest_NQR_line_MHz": 44.6}, "Ga": {"Vzz_1e21_V_per_m2": -1.79, "asymmetry": 0.25, "Vzz_axis": "at 74° to its shortest bond (to Ba)", "isotope": "69Ga", "quadrupole_coupling_size_MHz": 7.38, "highest_NQR_line_MHz": 3.73}, "O": {"Vzz_1e21_V_per_m2": -0.31, "asymmetry": 0.58, "isotope": "17O", "quadrupole_coupling_size_MHz": 0.189, "highest_NQR_line_MHz": 0.054}}}, "structure": {"cell": {"a": 7.641, "b": 10.701, "c": 7.594}, "sites": [["Ba", "4c", 0.005, 0.25, 0.072], ["Ba", "8d", 0.2369, 0.0361, 0.7352], ["Ga", "4c", 0.4851, 0.25, 0.9916], ["O", "4a", 0, 0, 0]], "relaxed_in": "r²SCAN+rVV10", "starting_structure": "a guess, made by putting other elements into another crystal's structure, and relaxing or resizing it with learned potentials"}, "ground_state": {"method": "r²SCAN+rVV10", "program": "dft", "energy_above_hull_meV_per_atom": 0, "magnetic_order": "none"}, "notes_on_the_results": {"notes": ["At Ga, a coarser mesh of k-points changes the gradient by 20%.", "By Löwdin's projections, Ga's p orbital along the axis of Vzz holds 0.78 electrons, and the two across it 0.74 each on average. These counts move charge from anions to cations, so they compare only between sites with like neighbours, and to about 0.03 electron. In our tests an imbalance of under 0.2 electron followed the gradient poorly.", "At Ba1, Ba2 and O, a coarser mesh of k-points may change the gradient by up to a quarter, or by 0.04 × 10²¹ V/m² where it is small."]}, "run_times": {"this_property": ["r²SCAN+rVV10 single point with electric field gradients, 2 runs (20 atoms): 25 s (150 k-points) and 38 s (294 k-points) on 16 vCPUs (AMD EPYC).", "r²SCAN+rVV10 single point (20 atoms, 150 k-points): 30 s on 16 vCPUs (AMD EPYC).", "Together these used 25 vCPU-minutes."]}}